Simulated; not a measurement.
{"formula": "MgCrSF5", "space_group": "P-1", "property": "infrared spectrum", "method": {"name": "r²SCAN+U (U = 1 eV on Cr), from the harmonic vibrations at Γ and the Born charges, with those charges from Berry phases, and with the electronic permittivity in HSE06", "program": "dft", "known_error": "In our tests of r²SCAN on 200 measured infrared and Raman lines of 41 crystals, half of the frequencies were within 1.6% and nine in ten within 7%, soft ones worst, but no intensity was compared with a measurement; none of those tests was on a magnet."}, "notes": ["In our tests HSE06's electronic permittivity was 5% below the measured one in MnO, and 7 to 25% below PBEsol+U's in four oxides.", "By symmetry, the optical modes are 21Ag, seen in Raman spectra alone; and 24Au, seen in infrared spectra alone.", "Only a few kinds of bond are examined in naming a mode's motion, so it may also stretch others.", "The magnetic order has less symmetry than the atoms, and the modes are averaged over its domains, so any splitting that it causes is left out.", "The lines are at their harmonic, transverse frequencies. Stability away from Γ wasn't calculated. Intensities are areas, averaged over directions and for a mole of the formula as it's written. A relative one has the largest as 100, and is null where symmetry forbids the line. Only the main shares of the kinetic energy are given.", "The remaining notes are on the crystal's structure and ground state.", "In our tests on five chlorides and bromides, the gap in r²SCAN with a U was up to 1.5 eV too narrow. We have tested no fluoride, whose gap may be several eV too narrow.", "r²SCAN+U can choose the wrong magnetic order, or give one to a crystal that really has none."], "caution": "Some of these results are doubtful; see the notes after them.", "values": {"infrared_active_lines": 24, "strongest_line_cm-1": 518, "its_intensity_km_per_mol": 453, "total_intensity_km_per_mol": 2757, "highest_polar_longitudinal_frequency_cm-1": 650, "lines": [{"frequency_cm-1": 82, "symmetry": "Au", "relative_intensity": 78, "raman_active": false, "kinetic_energy": "S 50%, F 44%"}, {"frequency_cm-1": 100, "symmetry": "Au", "relative_intensity": 0, "raman_active": false, "kinetic_energy": "F 45%, S 28%, Cr 17%"}, {"frequency_cm-1": 121, "symmetry": "Au", "relative_intensity": 5, "raman_active": false, "kinetic_energy": "S 45%, F 27%, Cr 21%"}, {"frequency_cm-1": 133, "symmetry": "Ag", "relative_intensity": null, "raman_active": true, "kinetic_energy": "F 86%"}, {"frequency_cm-1": 144, "symmetry": "Ag", "relative_intensity": null, "raman_active": true, "kinetic_energy": "F 50%, S 46%"}, {"frequency_cm-1": 151, "symmetry": "Au", "relative_intensity": 0, "raman_active": false, "kinetic_energy": "S 39%, F 39%, Cr 21%"}, {"frequency_cm-1": 163, "symmetry": "Ag", "relative_intensity": null, "raman_active": true, "kinetic_energy": "F 73%, S 25%"}, {"frequency_cm-1": 166, "symmetry": "Au", "relative_intensity": 3, "raman_active": false, "kinetic_energy": "F 71%"}, {"frequency_cm-1": 176, "symmetry": "Au", "relative_intensity": 8, "raman_active": false, "kinetic_energy": "F 61%, Cr 19%"}, {"frequency_cm-1": 179, "symmetry": "Ag", "relative_intensity": null, "raman_active": true, "kinetic_energy": "F 87%"}, {"frequency_cm-1": 183, "symmetry": "Ag", "relative_intensity": null, "raman_active": true, "kinetic_energy": "F 86%"}, {"frequency_cm-1": 189, "symmetry": "Au", "relative_intensity": 3, "raman_active": false, "kinetic_energy": "F 68%, Cr 21%"}, {"frequency_cm-1": 198, "symmetry": "Ag", "relative_intensity": null, "raman_active": true, "kinetic_energy": "F 81%, Mg 19%"}, {"frequency_cm-1": 218, "symmetry": "Au", "relative_intensity": 0, "raman_active": false, "kinetic_energy": "F 65%, Cr 27%"}, {"frequency_cm-1": 235, "symmetry": "Ag", "relative_intensity": null, "raman_active": true, "kinetic_energy": "F 89%"}, {"frequency_cm-1": 237, "symmetry": "Au", "relative_intensity": 18, "raman_active": false, "kinetic_energy": "F 74%"}, {"frequency_cm-1": 243, "symmetry": "Au", "relative_intensity": 6, "raman_active": false, "kinetic_energy": "F 77%, Cr 16%"}, {"frequency_cm-1": 247, "symmetry": "Au", "relative_intensity": 4, "raman_active": false, "kinetic_energy": "F 74%, Cr 16%"}, {"frequency_cm-1": 252, "symmetry": "Ag", "relative_intensity": null, "raman_active": true, "kinetic_energy": "F 74%, Mg 24%"}, {"frequency_cm-1": 275, "symmetry": "Au", "relative_intensity": 7, "raman_active": false, "kinetic_energy": "F 76%"}, {"frequency_cm-1": 281, "symmetry": "Ag", "relative_intensity": null, "raman_active": true, "kinetic_energy": "F 66%, Mg 33%"}, {"frequency_cm-1": 293, "symmetry": "Au", "relative_intensity": 30, "raman_active": false, "kinetic_energy": "F 67%, Mg 26%"}, {"frequency_cm-1": 294, "symmetry": "Ag", "relative_intensity": null, "raman_active": true, "kinetic_energy": "F 90%"}, {"frequency_cm-1": 300, "symmetry": "Au", "relative_intensity": 19, "raman_active": false, "kinetic_energy": "F 77%, Mg 16%"}, {"frequency_cm-1": 309, "symmetry": "Ag", "relative_intensity": null, "raman_active": true, "kinetic_energy": "F 84%"}, {"frequency_cm-1": 320, "symmetry": "Ag", "relative_intensity": null, "raman_active": true, "kinetic_energy": "S 85%"}, {"frequency_cm-1": 327, "symmetry": "Au", "relative_intensity": 27, "raman_active": false, "kinetic_energy": "Cr 59%, S 36%"}, {"frequency_cm-1": 336, "symmetry": "Ag", "relative_intensity": null, "raman_active": true, "kinetic_energy": "F 62%, Mg 37%"}, {"frequency_cm-1": 365, "symmetry": "Au", "relative_intensity": 27, "raman_active": false, "kinetic_energy": "F 70%, Mg 22%"}, {"frequency_cm-1": 372, "symmetry": "Au", "relative_intensity": 28, "raman_active": false, "kinetic_energy": "F 54%, Mg 28%, Cr 18%"}, {"frequency_cm-1": 380, "symmetry": "Ag", "relative_intensity": null, "raman_active": true, "kinetic_energy": "Mg 69%, F 29%"}, {"frequency_cm-1": 400, "symmetry": "Ag", "relative_intensity": null, "raman_active": true, "kinetic_energy": "F 79%, Mg 21%"}, {"frequency_cm-1": 416, "symmetry": "Au", "relative_intensity": 33, "raman_active": false, "kinetic_energy": "F 56%, Mg 36%"}, {"frequency_cm-1": 448, "symmetry": "Au", "relative_intensity": 6, "raman_active": false, "kinetic_energy": "Cr 74%, F 26%", "motion": "stretches Cr–F"}, {"frequency_cm-1": 456, "symmetry": "Ag", "relative_intensity": null, "raman_active": true, "kinetic_energy": "F 90%"}, {"frequency_cm-1": 462, "symmetry": "Au", "relative_intensity": 47, "raman_active": false, "kinetic_energy": "Mg 49%, F 38%"}, {"frequency_cm-1": 472, "symmetry": "Au", "relative_intensity": 50, "raman_active": false, "kinetic_energy": "F 49%, Cr 49%", "motion": "stretches Cr–F"}, {"frequency_cm-1": 476, "symmetry": "Ag", "relative_intensity": null, "raman_active": true, "kinetic_energy": "F 93%", "motion": "stretches Cr–F"}, {"frequency_cm-1": 504, "symmetry": "Ag", "relative_intensity": null, "raman_active": true, "kinetic_energy": "F 73%, Mg 27%"}, {"frequency_cm-1": 508, "symmetry": "Au", "relative_intensity": 87, "raman_active": false, "kinetic_energy": "F 62%, Cr 31%", "motion": "stretches Cr–F"}, {"frequency_cm-1": 518, "symmetry": "Au", "relative_intensity": 100, "raman_active": false, "kinetic_energy": "F 74%, Cr 26%", "motion": "stretches Cr–F"}, {"frequency_cm-1": 541, "symmetry": "Ag", "relative_intensity": null, "raman_active": true, "kinetic_energy": "F 97%", "motion": "stretches Cr–F"}, {"frequency_cm-1": 550, "symmetry": "Au", "relative_intensity": 21, "raman_active": false, "kinetic_energy": "F 62%, Cr 37%", "motion": "stretches Cr–F"}, {"frequency_cm-1": 596, "symmetry": "Ag", "relative_intensity": null, "raman_active": true, "kinetic_energy": "F 98%", "motion": "stretches Cr–F"}, {"frequency_cm-1": 713, "symmetry": "Ag", "relative_intensity": null, "raman_active": true, "kinetic_energy": "S 100%", "motion": "stretches S–S"}]}, "structure": {"cell": {"a": 5.456, "b": 6.394, "c": 7.351, "alpha": 109.01, "beta": 92.08, "gamma": 114}, "sites": [["Mg", "2i", 0.2886, 0.5563, 0.4111], ["Cr", "1a", 0, 0, 0], ["Cr", "1b", 0, 0, 0.5], ["S", "2i", 0.4837, 0.1446, 0.0101], ["F", "2i", 0.0249, 0.7036, 0.4921], ["F", "2i", 0.0457, 0.9306, 0.2322], ["F", "2i", 0.0734, 0.3323, 0.1485], ["F", "2i", 0.3855, 0.1638, 0.6035], ["F", "2i", 0.4907, 0.632, 0.6653]], "relaxed_in": "r²SCAN+U (U = 1 eV on Cr)", "starting_structure": "a calculated one from the Alexandria database"}, "ground_state": {"method": "r²SCAN+U", "program": "dft", "energy_above_hull_meV_per_atom": 186, "magnetic_order": "antiferromagnetic"}, "notes_on_the_results": {"notes": ["The second strongest line, at 508 cm⁻¹, is 87% as strong as the strongest, so a small error could make them change places.", "The Born charges, as means over directions and each element's atoms, are 2.31 for Mg, 3.09 for Cr, 0.46 for S and −1.17 for F. A line's dipole needn't follow from the mean Born charges, since their principal values run from 2.09 to 3.82 for Cr, from −0.70 to 1.68 for S and from −2.68 to −0.44 for F.", "The polar mode at 82 cm⁻¹ is so soft that it would need more k-points than we allow.", "The remaining notes are on the crystal's structure and ground state.", "The crystal's relaxation began in space group P1 with 16 atoms in the primitive cell, and ended within 0.03 Å of the higher symmetry of space group P-1."]}, "run_times": {"this_property": ["r²SCAN+U finite-difference Γ-point phonons with their ground state (32 atoms, 60 k-points, spin-polarised): 22 min on 16 vCPUs (AMD EPYC).", "r²SCAN+U single point with Berry-phase polarisation, 97 runs (32 atoms, 120 k-points, spin-polarised): 53 s to 4.0 min each on 16 vCPUs (AMD EPYC), summing to 2.8 h.", "HSE06 single point (32 atoms, 18 k-points, spin-polarised): 68 s on 16 vCPUs (AMD EPYC).", "HSE06 DFPT permittivity and Born charges with their ground state (32 atoms, 18 k-points, further k-points of its own for the field's response, spin-polarised): 19 min on 32 vCPUs (AMD EPYC).", "Together these used 61 vCPU-hours."]}}